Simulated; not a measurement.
{"formula": "BaGeTeO6", "space_group": "P-6c2", "property": "Seebeck coefficient against doping and temperature", "of": {"carriers": "holes"}, "method": {"name": "Boltzmann equation at a constant relaxation time, on r²SCAN's bands with spin–orbit coupling", "program": "The DFT code and BoltzTraP2 26.3.1", "known_error": "In our only tests with gaps over 1 eV in r²SCAN, on three oxides and TiCoSb, whose gaps reach 2.2 eV, it fell short of all 14 measured coefficients, typically by a third. Our checks add no k-points between the lines that a note describes, so a value can occasionally be off by several times what they show, above all where many bands cross near an edge, as in a supercell."}, "notes": ["Each mass is that of one parabolic band with as many holes and the same conductivity or Seebeck coefficient.", "The values without an axis are for grains of all orientations side by side.", "While one sign of carrier conducts, the coefficient depends on how the relaxation time changes with energy, and not on its length. The second set of values has scattering in proportion to the density of states, which in doped crystals missed measurements by more, nearly always falling short, and sometimes had the wrong sign.", "Doping only moves the Fermi level in the static crystal's bands, which is crude at 10²¹ per cm³. Phonon drag and polarons are left out, and whether the crystal can be so doped or so heated isn't calculated.", "The remaining notes are on the crystal's structure and ground state.", "The gap in r²SCAN is typically 20 to 30% too narrow, by our tests."], "caution": "Some of these results are doubtful; see the notes after them.", "structure": {"cell": {"a": 5.109, "c": 11.669}, "sites": [["Ba", "2b", 0, 0, 0.25], ["Ge", "2c", "1/3", "2/3", 0], ["Te", "2e", "2/3", "1/3", 0], ["O", "12l", 0.0039, 0.3885, 0.093]], "relaxed_in": "r²SCAN", "starting_structure": "a calculated one from the Open Quantum Materials Database"}, "values": {"net_doping_per_cm3": [1e+18, 1e+19, 1e+20, 1e+21], "seebeck_coefficient_microvolt_per_K": {"300 K": [669, 472, 281, 130], "600 K": [788, 590, 393, 205], "900 K": [843, 645, 447, 252]}, "seebeck_coefficient_with_scattering_by_density_of_states_microvolt_per_K": {"300 K": [582, 384, 190, 23], "600 K": [697, 499, 302, 113], "900 K": [764, 566, 368, 174]}, "seebeck_coefficient_by_axis_microvolt_per_K": {"a": {"300 K": [672, 474, 284, 134], "600 K": [795, 597, 400, 213], "900 K": [852, 653, 455, 261]}, "c": {"300 K": [667, 469, 279, 127], "600 K": [780, 582, 385, 195], "900 K": [832, 634, 436, 240]}}, "conductivity_over_relaxation_time_1e18_per_ohm_m_s": {"300 K": [0.011, 0.11, 1.1, 7.7], "600 K": [0.0054, 0.054, 0.53, 4.6], "900 K": [0.0034, 0.034, 0.34, 3.1]}, "conductivity_over_relaxation_time_by_axis_1e18_per_ohm_m_s": {"a": {"300 K": [0.0086, 0.086, 0.82, 6.1], "600 K": [0.0044, 0.044, 0.43, 3.8], "900 K": [0.0029, 0.029, 0.28, 2.6]}, "c": {"300 K": [0.016, 0.16, 1.5, 11], "600 K": [0.0075, 0.075, 0.73, 6.3], "900 K": [0.0045, 0.045, 0.44, 4.0]}}, "fermi_level_below_the_valence_band_top_eV": {"300 K": [-0.13, -0.07, -0.01, 0.06], "600 K": [-0.36, -0.24, -0.12, 0.01], "900 K": [-0.61, -0.43, -0.25, -0.07]}, "conductivity_mass_in_electron_masses": {"300 K": [2.6, 2.6, 2.7, 3.7], "600 K": [5.2, 5.2, 5.3, 6.1], "900 K": [8.3, 8.3, 8.4, 9.1]}, "seebeck_mass_in_electron_masses": {"300 K": [3.9, 3.9, 4.1, 5.0], "600 K": [4.9, 4.9, 4.9, 5.0], "900 K": [5.0, 5.0, 5.0, 4.9]}, "highest_power_factor_over_relaxation_time_1e10_W_per_m_K2_s": {"300 K": 13, "600 K": 19, "900 K": 20}, "doping_at_that_power_factor_per_cm3": {"300 K": 8e+20, "600 K": 1e+21, "900 K": 1e+21}, "seebeck_coefficient_at_that_power_factor_microvolt_per_K": {"300 K": 143, "600 K": 205, "900 K": 252}, "gap_of_these_bands_eV": 3.87}, "ground_state": {"method": "r²SCAN", "program": "dft", "energy_above_hull_meV_per_atom": 0, "magnetic_order": "none"}, "notes_on_the_results": {"notes": ["The bands have a gap of 3.87 eV, against a gap of 3.86 eV without spin–orbit coupling.", "Within 0.3 eV of their top, the valence bands have maxima at K (2 valleys), at a point near k = (0.23, 0, 0) (one valley, 0.08 eV lower), at a point near k = (0.19, 0.19, 0.5) (one valley, with one spin, 0.15 eV lower), at a point near k = (0.19, 0.19, 0.5) (6 valleys, with one spin, 0.15 eV lower) and further off at other points. Here k is in the reciprocal axes of the conventional cell. Valleys with a barrier of under 15 meV between them count as one. Where the coupling parts the spins, a valley that is named for a point may lie beside it. Where two bands cross, the interpolation can make the crossing look like a valley.", "The sums count the calculated bands' states within 1.2 eV of the band edges, with BoltzTraP2's limit on the Fermi function's argument (fd._FD_XMAX) set to 60. For the second set, our script finds the mean squared velocity at each energy in bins of 0.005 meV, on up to eight randomly shifted k-meshes.", "BoltzTraP2 interpolated the bands from 126 k-points that symmetry leaves distinct, and misses further points near the edges by about 3 meV. The crystal's lattice planes lie up to 11.7 Å apart, so each k-point near a band edge was put on a line of 16 across the zone, at right angles to those planes. As a check, the sums were repeated with lines of half as many, and with a Fourier series that is smoother from one line to the next, each time with other random shifts. That changes the given tables of Seebeck coefficients and conductivities by 4% or less, with a coefficient's size taken as at least 86 μV/K and at most 500.", "The highest power factor is sought among the dopings of 10¹⁷ to 10²¹ per cm³ that give the coefficient the carriers' own sign, and leave the Fermi level within 0.5 eV of the gap. At 600 and 900 K it is still rising at one of those limits."]}, "run_times": {"this_property": ["r²SCAN+SOC single point with band energies, 3 runs (18 atoms, 50 k-points): from 36 s (bands at 30 k-points) to 1.8 min (bands at 81 k-points) on 16 vCPUs, summing to 3.3 min.", "BoltzTraP2, band interpolation and Boltzmann transport, 3 runs (18 atoms, 40 bands): from 50 s (70 irreducible k-points) to 64 s (126 irreducible k-points) on 4 vCPUs (Intel Xeon), summing to 2.9 min.", "BoltzTraP2, band interpolation and search for valleys (18 atoms, 40 bands, 51 irreducible k-points): 2 s on 4 vCPUs (AMD EPYC).", "Together these used 64 vCPU-minutes."]}}